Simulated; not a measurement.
{"formula": "Ra3Ga2Ge4O14", "space_group": "P321", "property": "relaxed structure and formation energy", "method": {"name": "r²SCAN", "program": "dft", "known_error": "On oxides and halides in our tests, it missed measured formation enthalpies by 0.07 eV per atom and volumes by 1% on average."}, "notes": ["A learned potential took the relaxation's first steps, and DFT finished it. No distortion of lower symmetry was looked for, except any that an order of spins or orbitals brings, so the crystal may be unstable against one.", "The values with spin–orbit coupling rest on a further run, with no atom moved. All the others leave it out.", "The hull is built from a list of measured and predicted phases of these elements, in the same method. Most of those were relaxed by a learned potential and then loosely by DFT, which in a few left the potential's cell as it was.", "A label such as Ge1 counts that element's sites, in the structure's order.", "The formation energy is relative to bcc Ra, α-Ga, diamond Ge and O₂ molecules.", "Our list of phases has no other structure of this formula, so none was compared.", "Nearly all the compounds of Ra from which the hull is built are copies of like elements' compounds, so a missing competing phase is likelier than usual.", "Radium has no stable isotope, so this crystal is radioactive.", "The gap in r²SCAN is typically 20 to 30% too narrow, by our tests.", "With spin–orbit coupling a gap in r²SCAN is usually too narrow, so it needn't be nearer the real one than the gap without."], "structure": {"cell": {"a": 8.75, "c": 5.043}, "sites": [["Ra", "3e", 0.4272, 0, 0], ["Ga", "2d", "1/3", "2/3", 0.5071], ["Ge", "1a", 0, 0, 0], ["Ge", "3f", 0.7552, 0, 0.5], ["O", "2d", "1/3", "2/3", 0.8567], ["O", "6g", 0.1, 0.8983, 0.7718], ["O", "6g", 0.1671, 0.7197, 0.3652]], "relaxed_in": "r²SCAN", "before_relaxation": {"source": "a guess, made by putting other elements into another crystal's structure, with its cell estimated from like compounds, by learned potentials and a fit to DFT's volumes", "space_group": "P321", "cell": {"a": 8.775, "c": 5.1}, "sites": [["Ra", "3e", 0.4344, 0, 0], ["Ga", "2d", "1/3", "2/3", 0.5127], ["Ge", "1a", 0, 0, 0], ["Ge", "3f", 0.7579, 0, 0.5], ["O", "2d", "1/3", "2/3", 0.8613], ["O", "6g", 0.1002, 0.898, 0.7738], ["O", "6g", 0.1692, 0.7231, 0.3718]]}}, "values": {"formation_energy_eV_per_atom": -2.268, "energy_above_hull_meV_per_atom": 31, "cohesive_energy_eV_per_atom": 5.11, "band_gap_eV": 2.75, "gap_is_direct": false, "least_direct_gap_eV": 2.8, "density_g_per_cm3": 6.61, "volume_Å3_per_atom": 14.54, "magnetic_order": "none", "formation_energy_with_spin_orbit_eV_per_atom": -2.267, "band_gap_with_spin_orbit_eV": 2.64, "least_direct_gap_with_spin_orbit_eV": 2.66, "dimensions_of_bonding": 3, "is_polar": false, "nearest_neighbours_Å": {"Ga–O": 1.76, "Ge–O": 1.77, "Ra–O": 2.7}, "neighbours": {"Ra": "8 O at 2.70 to 3.00 Å", "Ga": "4 O (1 at 1.76 and 3 at 1.88 Å) [GaO₄ tetrahedron, angles 106 to 112°]", "Ge1": "6 O at 1.91 Å [GeO₆ octahedron]", "Ge2": "4 O (2 at 1.77 and 2 at 1.78 Å) [GeO₄ tetrahedron, angles 105 to 125°]", "O1": "1 Ga at 1.76 Å and 3 Ra at 2.70 Å", "O2": "2 Ge at 1.77 and 1.91 Å (128° apart) and 1 Ra at 2.79 Å", "O3": "1 Ge at 1.78 Å, 1 Ga at 1.88 Å (Ge–O–Ga 135°) and 2 Ra at 2.89 and 3.00 Å"}, "shortest_distances_of_other_pairs_Å": {"Ge–Ge": 3.31, "Ga–Ge": 3.37, "Ra–Ga": 3.6, "Ra–Ge": 3.74}, "lowest_mixture_of_other_formulas": [{"formula": "RaGa2Ge2O8", "space_group": "P2_1/c", "share_of_atoms": 0.565, "formation_energy_eV_per_atom": -2.193, "structure_is_by_analogy": true}, {"formula": "RaGeO3", "space_group": "C2/c", "share_of_atoms": 0.435, "formation_energy_eV_per_atom": -2.437, "structure_is_by_analogy": true}], "energy_above_that_mixture_meV_per_atom": 31}, "notes_on_the_results": {"notes": ["Through its 8 O, Ra shares edges with 4 Ra, 2 Ga and 1 Ge, and corners with 2 Ga and 6 Ge. Through its 4 O, Ga shares edges with 3 Ra, and corners with 3 Ra and 3 Ge. Through its 6 O, Ge1 shares edges with 3 Ra, and corners with 6 Ge (Ge–O–Ge 128°). Through its 4 O, Ge2 shares corners with 6 Ra, 2 Ga and 2 Ge (Ge–O–Ge 128°).", "The relaxed crystal is itself among the listed phases, one built by analogy with a form of Ba₃Ga₂Ge₄O₁₄.", "No moments survive from a start with parallel spins.", "The band gap is indirect, from a point near k = (0, 0, 0.29) to Γ. The least direct gap lies at Γ. Here k is in the reciprocal axes of the conventional cell."]}, "run_times": {"relaxation_and_ground_state": ["The learned potential PET-MAD, first guess at the structure, which DFT may not use (23 atoms): 9 s on 4 vCPUs (AMD EPYC).", "r²SCAN single point, 3 runs (23 atoms): from 33 s (36 k-points) to 1.8 min (36 k-points, spin-polarised) on 4 vCPUs (Intel Xeon), summing to 3.5 min.", "r²SCAN relaxation (23 atoms, 36 k-points, 7 steps): 52 s on 16 vCPUs (Intel Xeon).", "r²SCAN single point with band energies (23 atoms, 36 k-points, bands at 57 k-points): 43 s on 16 vCPUs (Intel Xeon).", "r²SCAN single point with band energies (23 atoms, 36 k-points, bands at 13 k-points): 53 s on 4 vCPUs (Intel Xeon).", "r²SCAN+SOC single point with band energies, 2 runs (23 atoms, 36 k-points): 2.3 min (bands at 10 k-points) and 11 min (with a search for the band edges over many further k-points) on 16 vCPUs (Intel Xeon).", "Together these used 4.4 vCPU-hours."]}}